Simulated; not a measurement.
{"material": "amorphous Hf₅₉Ti₂₉Y₁₂ oxide", "nominal_atomic_percent": {"Hf": 20.07, "O": 65.99, "Ti": 9.86, "Y": 4.08}, "how_its_cells_were_made": "The learned potential PET-MAD-S 1.6 cooled 6 melts of about 100 atoms (starting temperature 4000 to 4500 K) at 91 to 260 K/ps, with its pressure corrected to DFT's, to 45% of their starting temperature, and then to 300 K in a few ps. VASP, in r²SCAN+rVV10 without spin, then relaxed each glass's atoms and volume at 0 K. Springs kept the hot anions from pairing. So fast a quench leaves more disorder than a real glass has, and the composition may really crystallise or unmix.", "cell": "Number 3 of 6. One cell's values scatter about the glass's.", "atoms_in_the_cell": {"Hf": 20, "O": 66, "Ti": 10, "Y": 4}, "structure": {"method": "A learned potential's quench, last relaxed in r²SCAN+rVV10 by our DFT code.", "cubic_cell_side_angstrom": 10.8, "positions_angstrom": {"Hf": [[2.69, 10.35, 5.52], [8.45, 0.74, 2.53], [5.41, 8.1, 6.05], [5.57, 10.32, 3.63], [6.24, 0.0, 7.25], [0.33, 6.88, 9.51], [5.14, 8.33, 9.23], [5.73, 2.95, 4.91], [8.79, 9.42, 9.7], [0.41, 8.0, 6.5], [0.57, 4.36, 7.41], [10.74, 3.26, 2.0], [9.07, 2.47, 5.4], [0.79, 8.7, 1.66], [2.68, 2.83, 10.16], [5.14, 4.95, 9.84], [0.41, 0.61, 10.74], [1.89, 2.61, 4.74], [1.2, 6.02, 3.37], [3.83, 2.94, 7.35]], "O": [[4.13, 6.66, 5.14], [9.61, 8.78, 5.46], [10.44, 7.29, 2.72], [7.0, 6.84, 5.61], [6.43, 9.8, 5.46], [7.99, 10.45, 0.7], [10.18, 9.84, 2.81], [6.22, 4.33, 0.69], [1.79, 10.48, 1.33], [1.09, 0.69, 4.68], [8.18, 7.72, 1.66], [7.51, 0.02, 8.87], [5.57, 7.95, 2.71], [7.22, 2.06, 1.59], [2.2, 0.74, 9.66], [5.05, 6.76, 10.4], [1.32, 6.48, 7.67], [6.45, 8.72, 7.72], [1.28, 7.37, 0.3], [1.71, 9.63, 7.28], [9.05, 4.17, 0.88], [7.5, 9.72, 3.09], [3.97, 1.91, 0.98], [4.21, 9.99, 6.91], [9.19, 0.67, 4.53], [3.65, 0.43, 3.72], [0.11, 2.99, 5.85], [10.05, 1.32, 1.45], [9.94, 0.43, 9.22], [9.67, 3.06, 7.99], [3.74, 4.9, 8.35], [2.36, 4.3, 6.16], [6.45, 1.3, 3.98], [9.28, 6.6, 10.42], [0.32, 5.23, 1.62], [4.43, 7.21, 7.59], [2.3, 7.96, 2.82], [3.86, 3.04, 4.17], [10.45, 9.47, 0.11], [4.96, 4.39, 6.28], [3.45, 4.45, 0.18], [8.32, 5.55, 2.85], [5.42, 10.35, 1.55], [3.13, 8.78, 9.49], [9.18, 5.5, 7.15], [6.15, 4.09, 3.3], [10.09, 8.3, 8.38], [0.56, 6.44, 5.2], [8.01, 1.27, 6.75], [3.23, 5.69, 2.96], [1.81, 2.16, 2.61], [4.58, 2.61, 9.23], [7.61, 2.52, 9.6], [7.55, 3.81, 5.68], [2.78, 1.51, 6.33], [4.13, 9.02, 4.57], [9.03, 2.87, 3.31], [6.95, 8.59, 10.28], [0.11, 4.91, 9.3], [1.9, 3.12, 8.35], [5.38, 1.78, 6.63], [1.26, 9.03, 4.93], [0.89, 2.64, 0.22], [4.97, 10.55, 9.14], [6.78, 5.16, 8.44], [0.86, 4.06, 3.7]], "Ti": [[7.48, 3.86, 2.02], [3.6, 5.7, 6.7], [3.96, 7.4, 3.38], [6.88, 8.94, 1.33], [9.4, 6.13, 1.47], [3.02, 10.23, 8.57], [8.66, 1.61, 8.47], [7.48, 5.38, 6.71], [2.96, 0.87, 2.11], [10.52, 10.17, 4.5]], "Y": [[8.36, 7.71, 3.9], [6.07, 1.12, 10.65], [4.27, 3.99, 2.16], [8.72, 4.53, 9.49]]}}, "density": {"method": "The volume that VASP's r²SCAN+rVV10 gave after the learned potential's quench.", "known_error": "It was 4% from the measured density (root mean square) in 45 oxide glasses and dense films.", "g_per_cm3": 7.2}, "thermal_conductivity": {"method": "Calculated by the harmonic theory of Allen and Feldman, in r²SCAN+rVV10 without spin, by our plane-wave PAW DFT code. That relaxed the cell's atoms again at its volume, to 0.003 eV/Å, and found its force constants by perturbation theory, at 500 eV and Γ. They were interpolated to 4×4×4 wavevectors, with the long-ranged forces of the Born charges. A mode's diffusivity sums its couplings to the others by the heat flux, and we gave that sum's delta function a Gaussian's standard deviation of 1.2 meV, which is four spacings of the lower half of the modes. The modes have Bose–Einstein statistics, and the structure is frozen at every temperature. Anharmonicity, the long free paths of sound waves, any electrons' heat and a film's interfaces are left out.", "known_error": "It usually reads low, and it failed its check on films. For about 55 bulk oxide glasses at room temperature, it gave a median 0.8 of the measured value, and 0.65 to 1.1 for eight in ten. About a quarter of those were measured as diffusivities, which we multiplied by our own heat capacities. For 19 oxide and nitride films the median was 0.8 too, but that range was 0.5 to 1.6, and it predicted the changes between one laboratory's films no better than assuming none. In–Zn and In–Ga–Zn oxides read 0.45 to 0.75, and no oxide of Hf or Zr could be checked. Other temperatures are nearly unchecked, and the cold values can be much lower still, as Si₃N₄'s was at 100 K.", "at_300_k_w_per_m_k": 0.802, "along_x_y_and_z_at_300_k_w_per_m_k": [0.752, 0.845, 0.809], "by_temperature_w_per_m_k": {"100 K": 0.373, "150 K": 0.526, "200 K": 0.646, "250 K": 0.736, "300 K": 0.802, "400 K": 0.886, "500 K": 0.933, "600 K": 0.962}}, "dielectric_response": {"method": "Perturbation theory in r²SCAN+rVV10 by our DFT code, on a shifted 2×2×2 mesh, with the ions' part from the harmonic modes at Γ. One soft mode can dominate that part in a cell.", "known_error": "These weren't themselves checked against measurements. In 356 oxide cells both constants were a median 2% above those of a method in VASP, whose static constant erred by about 25% against measured oxides. That one was 1.6 to 1.8 times too high for five of nine films with much La or Zr, and only 0.4 to 0.6 of the four highest measured constants, those of Nb₂O₅, SrTa₂O₆, LaLuO₃ and a bismuth borate.", "electronic_dielectric_constant": 4.44, "static_dielectric_constant": 18.9, "mean_born_charges_e": {"Hf": 5.04, "O": -2.46, "Ti": 4.6, "Y": 3.93}}, "notes_on_the_results": {"remarks": ["1 of the 6 melts showed Bragg peaks at first, and ended amorphous only when cooled again, faster."]}, "run_times": ["r²SCAN+rVV10 relaxation, perturbation theory with a field and Allen–Feldman sums in our DFT code (100 atoms): 725 s on 16 vCPUs (AMD EPYC)."]}